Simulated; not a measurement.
{"formula": "CaNi5P2", "space_group": "Immm", "property": "plasma frequency and Fermi velocity", "method": {"name": "r²SCAN", "program": "The DFT code and BoltzTraP2 26.3.1", "known_error": "In our tests on 28 metals, its plasma frequencies missed the measured ones by 13% in the median and were mostly too high, most of all in the magnets Fe and FeSn, at 1.7 and 2.6 times the measured."}, "notes": ["BoltzTraP2 interpolated the bands from 2207 irreducible k-points. The sums over the Fermi surface are at 300 K, without spin–orbit coupling. The plasma frequency is Drude's, unscreened. All electrons are taken to have one mean free path λ, which isn't calculated. Correlations that make electrons heavier are left out.", "These are the figures of the magnetic order that is given, and can change much with that order."], "caution": "The crystal's structure or ground state is in some doubt; see the notes after the results.", "structure": {"cell": {"a": 3.612, "b": 6.434, "c": 8.831}, "sites": [["Ca", "2a", 0, 0, 0], ["Ni", "2d", 0.5, 0, 0.5], ["Ni", "8l", 0, 0.1878, 0.3435], ["P", "4j", 0.5, 0, 0.2553]], "relaxed_in": "r²SCAN", "starting_structure": "a calculated one from the Open Quantum Materials Database"}, "values": {"plasma_frequency_eV": 3.17, "rms_fermi_velocity_1e5_m_per_s": 2.84, "resistivity_times_mean_free_path_1e-16_ohm_m2": 15.7, "lowest_plasma_frequency_eV": 3.04, "highest_plasma_frequency_eV": 3.38, "resistivity_times_mean_free_path_along_best_axis_1e-16_ohm_m2": 15.3, "resistivity_times_mean_free_path_along_worst_axis_1e-16_ohm_m2": 16.0, "spin_polarisation_of_current_percent": 8}, "ground_state": {"method": "r²SCAN", "program": "dft", "energy_above_hull_meV_per_atom": 6, "magnetic_order": "ferromagnetic", "kind_of_order_is_decided_in_this_method": false}, "notes_on_the_results": {"notes": ["The plasma frequency is 3.38 eV along c, 3.08 along b and 3.04 along a, with a root mean square of 3.17.", "The resistivity times λ is 15.3 × 10⁻¹⁶ Ω m² along b, 15.9 along c and 16.0 along a, with a harmonic mean of 15.7.", "The mean plasma frequency is 2.33 eV for the majority spin and 2.15 eV for the minority spin, which add in squares. In these sums the two spins have 0.27 and 0.34 states per eV and atom, with root-mean-square velocities of 3.16 and 2.57 × 10⁵ m/s. With one relaxation time, the current's spin polarisation is 8%, in favour of the majority spin.", "The remaining notes are on the crystal's structure and ground state.", "The magnetic order is undecided, since the lowest states are too close to rank with confidence. DFT often gives a metal weak moments that the real one lacks, so this one's may not be real."]}, "run_times": {"this_property": ["r²SCAN single point with band energies, 11 runs (8 atoms, 864 k-points, spin-polarised): from 19 s (bands at 144 k-points) to 34 s (bands at 551 k-points) on 16 vCPUs (AMD EPYC), summing to 4.8 min.", "BoltzTraP2, band interpolation and Boltzmann transport, 4 runs (8 atoms, 12 bands): from 6 s (144 irreducible k-points) to 32 s (2,207 irreducible k-points) on 4 vCPUs (Intel Xeon), summing to 54 s.", "Together these used 80 vCPU-minutes."]}}